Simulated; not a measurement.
{"formula": "V2Os3Si2", "space_group": "R3m", "property": "electric field gradients and quadrupole couplings", "method": {"name": "r²SCAN", "program": "dft", "known_error": "These runs use's own PAW data, which differ from the ground state's."}, "notes": ["The gradients are for atoms at rest. Vzz is the tensor's principal value of largest size. A coupling is the size of eQVzz/h, for the isotope's tabulated quadrupole moment Q (Stone, IAEA, INDC(NDS)-0833, 2021). A site's number counts its element's sites in the structure's order.", "Spin–orbit coupling is left out, which can move the gradients at and beside Os. In our tests it moved some heavy elements' by next to nothing, and Bi's in Bi₂Se₃ by over half."], "caution": "The crystal's structure or ground state is in some doubt; see the notes after the results.", "values": {"sites": {"V1": {"Vzz_1e21_V_per_m2": -6.8, "asymmetry": 0.0, "isotope": "51V", "quadrupole_coupling_size_MHz": 8.54, "highest_NQR_line_MHz": 1.83}, "V2": {"Vzz_1e21_V_per_m2": 5.9, "asymmetry": 0.0, "isotope": "51V", "quadrupole_coupling_size_MHz": 7.42, "highest_NQR_line_MHz": 1.59}, "Os1": {"Vzz_1e21_V_per_m2": 6.11, "asymmetry": 0.0, "Vzz_axis": "along c (along its bonds to Si and V)", "isotope": "189Os", "quadrupole_coupling_size_MHz": 127, "highest_NQR_line_MHz": 63.6}, "Os2": {"Vzz_1e21_V_per_m2": 1.57, "asymmetry": 0.0, "Vzz_axis": "along c (along its bonds to Si and V)", "isotope": "189Os", "quadrupole_coupling_size_MHz": 32.7, "highest_NQR_line_MHz": 16.3}, "Os3": {"Vzz_1e21_V_per_m2": 0.0}, "Si1": {"Vzz_1e21_V_per_m2": 3.3, "asymmetry": 0.0}, "Si2": {"Vzz_1e21_V_per_m2": -1.71, "asymmetry": 0.0}}}, "structure": {"cell": {"a": 4.128, "c": 20.169}, "sites": [["V", "3a", 0, 0, 0], ["V", "3a", 0, 0, 0.4879], ["Os", "3a", 0, 0, 0.1195], ["Os", "3a", 0, 0, 0.6181], ["Os", "3a", 0, 0, 0.8693], ["Si", "3a", 0, 0, 0.2524], ["Si", "3a", 0, 0, 0.7391]], "relaxed_in": "r²SCAN", "starting_structure": "a calculated one from the Open Quantum Materials Database"}, "ground_state": {"method": "r²SCAN", "program": "dft", "energy_above_hull_meV_per_atom": 10, "magnetic_order": "none"}, "notes_on_the_results": {"notes": ["By Löwdin's projections in the DFT code, Os1's d orbitals hold 7.15 electrons, and dxy + dx²−y² − (dxz + dyz)/2 − dz² is +0.03, with z along the axis of Vzz; Os2's d orbitals hold 7.20 electrons, and dxy + dx²−y² − (dxz + dyz)/2 − dz² is +0.03, with z along the axis of Vzz. These counts move charge from anions to cations, so they compare only between sites with like neighbours, and to about 0.03 electron. A positive imbalance makes Vzz more positive, but uneven p orbitals, which aren't counted, often outweigh it.", "At Os3, Vzz is under 0.005 in size, and is counted as zero.", "At V1, V2, Si1 and Si2, a coarser mesh of k-points may change the gradient by up to a quarter, or by 0.04 × 10²¹ V/m² where it is small.", "We haven't compared a gradient at Os1 and Os2 with measurement, so the known error doesn't cover it.", "The remaining notes are on the crystal's structure and ground state.", "The ground state's bands, in r²SCAN, touch or overlap only slightly, and that functional can close a real gap."]}, "run_times": {"this_property": ["r²SCAN single point with electric field gradients (7 atoms, 4,000 k-points): 2.6 min on 4 vCPUs (Intel Xeon).", "r²SCAN single point with electric field gradients on a coarser k-mesh as a check (7 atoms, 2,048 k-points): 29 s on 4 vCPUs (Intel Xeon).", "r²SCAN single point (7 atoms, 864 k-points): 41 s on 4 vCPUs (Intel Xeon).", "Together these used 15 vCPU-minutes."]}}